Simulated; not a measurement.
{"formula": "Co2Ni5Ir", "space_group": "Immm", "property": "optical response and colour of a metal", "method": {"name": "r²SCAN", "program": "dft", "known_error": "In our tests on 21 metals, its reflectance near 633 nm missed the measured one by 4 percentage points in the median, but by 19 to 28 in copper, TiN and AuAl₂, and in an earlier test by 38 in VN."}, "notes": ["The spectrum is that of independent particles, without local fields or spin–orbit coupling. The free electrons' damping isn't calculated, but taken as 0.1 eV. The transitions between bands are smeared by 0.1 eV, and their lifetimes, which would smooth peaks and dips, are left out.", "A reflectance is a flat surface's at normal incidence, and the colour is that of its mirror reflection in daylight. They and ε are means over polarisations. The film is free-standing and has that mean ε, and the sunlight is AM1.5G. The sphere is far smaller than the wavelength, and a value for a range is a mean over photon energy.", "These are the figures of the magnetic order that is given, and can change much with that order. The plasma energy and colour can be far off if the moments are false.", "The lowest plasmon is taken as the first energy at which ε₁ rises through zero with an ε₂ under 2, or under 5 if that zero is sharp.", "The remaining notes are on the crystal's structure and ground state.", "r²SCAN puts the magnetic metals Cr, Fe and Co too low in energy beside many of their compounds, so one that has been made can seem unstable, most of all where that element is among its competing phases.", "r²SCAN can give a metal moments that are too large, or that the real one lacks, and can choose the wrong order."], "structure": {"cell": {"a": 2.492, "b": 7.691, "c": 9.347}, "sites": [["Co", "4i", 0, 0, 0.2542], ["Ni", "2a", 0, 0, 0], ["Ni", "8l", 0, 0.27, 0.3706], ["Ir", "2d", 0.5, 0, 0.5]], "relaxed_in": "r²SCAN", "starting_structure": "a calculated one from the Alexandria database"}, "values": {"unscreened_plasma_energy_of_free_electrons_eV": 4.9, "least_unscreened_plasma_energy_over_polarisations_eV": 4.04, "polarisation_of_plasmon_and_onset": "along a", "lowest_plasmon_eV": null, "interband_onset_eV": null, "reflectance_percent": {"450 nm": 66, "550 nm": 70, "633 nm": 71, "650 nm": 71}, "permittivity_at_633_nm": {"ε1": -16, "ε2": 32}, "interband_ε2": {"0.5 eV": 103, "0.75 eV": 74, "1 eV": 49, "1.25 eV": 43, "1.5 eV": 43, "2 eV": 30, "3 eV": 15, "5 eV": 5.0}, "plasmonic_quality_−ε1/ε2_at_633_nm": 0.49, "colour_CIELAB": {"L*": 87, "a*": -1, "b*": 3, "C*": 3}, "sunlight_absorbed_by_an_opaque_piece_percent": 29, "daylight_through_a_10_nm_film_percent": 14, "width_of_hyperbolic_range_eV": 0.0, "absorption_of_a_small_sphere_in_water_um2_per_um3": {"400 to 700 nm": 11, "700 to 1350 nm": 3.1}, "mean_interband_ε2_from_800_to_2500_nm": 58}, "ground_state": {"method": "r²SCAN", "program": "dft", "energy_above_hull_meV_per_atom": 92, "magnetic_order": "ferromagnetic"}, "notes_on_the_results": {"notes": ["The free electrons' plasma energy is 4.90 eV (6.2 along a, 4.2 along b and 4.0 along c). The plasmon is given for light polarised along a, where the crystal conducts best. That polarisation's ε₁ first rises through zero at 9.11 eV, but with an ε₂ of 2.7 that is too damped to count as a plasmon. With such a loss a zero counts only if its width is under a fifth of its energy, and this one's width is 4.86 eV. That polarisation has no plasmon up to 24 eV.", "For light polarised along a, the ε₂ of the transitions between bands is already over 1 at 0.3 eV, the lowest energy that is looked at, so no onset is given.", "The absorption of a small sphere of it in water has no strong, clear peak between 0.5 and 5 eV, but rises to 105 μm² per μm³ by 5 eV. The sphere's plasmon needs ε₁ near −3.5 and a small ε₂."]}, "run_times": {"this_property": ["r²SCAN single point with independent-particle optics (8 atoms, 1,029 k-points, 148 bands, k·p interpolation between the k-points, spin-polarised): 2.7 min on 16 vCPUs (Intel Xeon)."]}}